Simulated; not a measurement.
{"molecule": "AlF2", "what": "The cross section and rate for the ionisation of aluminium difluoride by electrons, with its polarisability, in the gas", "formula": "AlF2", "about": "Each species is calculated as one molecule in vacuum, in its lowest form found. Molecules are chosen to fill series, and some have never been made.", "series": ["The ions of MF2, in the gas", "The ions of AlFX, in the gas", "The ions of AlX2, in the gas", "The ions of AlH₂₋ₙFₙ, in the gas", "The ions of AlMe₂₋ₙFₙ, in the gas", "The ions of AlFₙ, in the gas", "The ions of AlF₂₋ₙClₙ, in the gas", "The ions of AlF₂₋ₙBrₙ, in the gas", "The ions of AlF₂₋ₙIₙ, in the gas", "The ions of AlF₂₋ₙ(NH2)ₙ, in the gas", "The ions of AlF₂₋ₙ(OH)ₙ, in the gas"], "method": {"structure": "The lowest form found of the neutral, a doublet, from starts that the learned potential OrbMol-v2 proposed. It was relaxed in ωB97X-D3(BJ), in PySCF.", "cross_section": "The binary-encounter-Bethe (BEB) model of Kim and Rudd (Phys. Rev. A 50, 3954), a formula with no fitted constant, on the binding and kinetic energies of Hartree–Fock orbitals from PySCF 2.15.1. Those are in def2-TZVP. The level with the largest share (96%) of the orbital that ωB97X-D3(BJ)'s ion lacks is moved to ωB97M-V's vertical ionisation energy, as is any that lies above that, and the others keep Hartree–Fock's energies, which are often too deep. The rates depend strongly on those levels, so they're rougher than the peak. It's the total over all the ions that a collision gives, but leaves out excitation followed by autoionisation. Orbitals of like energies are listed together. Atoms beyond Ne have that basis uncontracted, and SBKJC core potentials, after Huo and Kim (Chem. Phys. Lett. 319, 576). Ionisation from those cores is left out.", "on_G₀W₀'s_levels": "The same sum, on ωB97X-D3(BJ)'s orbitals in that basis, with their binding energies from PySCF's G₀W₀ (density-fitted, by analytic continuation), and with no level moved. Each estimates a band of the photoelectron spectrum, without spin–orbit coupling, though beyond about 20 eV a real band often breaks up into satellites. Levels that DFT puts deeper than 40 eV only keep DFT's energies, and are marked so. A level's make-up is Löwdin's, in the free atoms' orbitals. Each spin has levels of its own, which only roughly stand for the ion's multiplets.", "dipole_and_polarisability": "ωB97M-V without its VV10 term, in PySCF, with all electrons in x2c-TZVPPall and diffuse functions. The polarisability is the electronic part alone, from the dipole in small static fields."}, "checks_against_measurements": ["On 13 measured peak cross sections of main-group molecules (etchants, CO2 and halides of Si, Ga, Ge and Sn), BEB on Hartree–Fock's levels is off by a mean of 1.54 Å² (20.6%), and it misses the limits that were set beforehand (20% in values, 50% in their differences, and 85% of those with the right sign). Its mean signed error is -9.8%, and its largest is 3.71 Å². Its differences between related molecules are 38% off, and 10 of the 11 that are clearly not zero have the right sign. On those 13, BEB on G₀W₀'s levels is off by 22.7%, and misses the limits too. On 7 more (alcohols, oxides of nitrogen and C2H2), which are too few to judge, the two are off by 12.5% and 20.6%, or 16.1% and 19.5% with a rough value for SiMe4.", "The rates, and the cross sections away from the peak, aren't checked.", "On 240 measured photoelectron bands up to 20 eV, of 50 small closed-shell molecules with no metal (matched in order), G₀W₀ is off by a mean of 0.24 eV (1.6%) and at most 1.0 eV, which passes the limit of 3% that was set beforehand. On 58 measured first bands of closed shells, many with heavy atoms, G₀W₀ is off by a mean of 0.15 eV (1.3%) and at most 0.5 eV, which passes the limit of 3% that was set beforehand. Radicals' aren't checked.", "On 16 measured polarisabilities (of hydrides, halides, three metallocenes and OsO4), ωB97M-V is off by a mean of 0.31 Å³ (3.6%), which passes the limit of 6% that was set beforehand, as do its trends. It had no case like this one, so this counts as unchecked."], "vertical_ionisation_energy_eV": {"ωB97M-V": 9.45, "PBE0-D3(BJ)": 9.7, "r²SCAN-D4": 9.66, "B2GP-PLYP-D3(BJ)": 9.58, "CCSD(T)": 9.5}, "Hartree–Fock_orbitals_[binding_eV,kinetic_eV,electrons]": [[10.0, 17.2, 1, "moved to the ionisation energy"], [17.0, 82.5, 4], [17.4, 77.9, 4], [17.9, 80.4, 1], [18.4, 81.6, 1], [18.9, 74.1, 1], [19.4, 73.4, 1], [42.1, 104.1, 4], [714.7, 1013.4, 4]], "BEB_cross_section_Å²": {"10 eV": 0.0574, "12 eV": 0.272, "15 eV": 0.547, "20 eV": 1.13, "30 eV": 2.49, "50 eV": 3.75, "70 eV": 4.22, "100 eV": 4.35, "200 eV": 3.8, "500 eV": 2.44, "1000 eV": 1.53}, "its_peak": {"eV": 96, "Å²": 4.35}, "BEB_rate_coefficient_for_Maxwellian_electrons_m³_per_s": {"kT = 2 eV": {"value": 1.2e-16, "with_the_methods'_highest_and_lowest_ionisation_energies": [9.9e-17, 1.2e-16]}, "kT = 3 eV": {"value": 8e-16, "with_the_methods'_highest_and_lowest_ionisation_energies": [7.1e-16, 8e-16]}, "kT = 5 eV": {"value": 4.8e-15, "with_the_methods'_highest_and_lowest_ionisation_energies": [4.5e-15, 4.8e-15]}, "kT = 10 eV": {"value": 2.5e-14, "with_the_methods'_highest_and_lowest_ionisation_energies": [2.4e-14, 2.5e-14]}}, "on_G₀W₀'s_levels": {"G₀W₀_levels_[binding_eV,kinetic_eV,electrons,make-up]": [[9.8, 21.9, 1, "60% Al 3s, 22% Al 3p"], [15.1, 83.7, 4, "99% F 2p"], [15.6, 77.1, 4, "92% F 2p"], [16.2, 82.2, 1, "96% F 2p"], [16.5, 82.9, 1, "97% F 2p"], [17.3, 72.6, 2, "86% F 2p"], [36.3, 104.8, 4, "90% F 2s"], [673.1, 1012.9, 4, "100% F 1s", "DFT's"]], "BEB_cross_section_Å²": {"10 eV": 0.019, "12 eV": 0.196, "15 eV": 0.433, "20 eV": 1.35, "30 eV": 2.87, "50 eV": 4.3, "70 eV": 4.81, "100 eV": 4.94, "200 eV": 4.29, "500 eV": 2.74, "1000 eV": 1.72}, "its_peak": {"eV": 94, "Å²": 4.94}, "BEB_rate_coefficient_for_Maxwellian_electrons_m³_per_s": {"kT = 2 eV": 9.2e-17, "kT = 3 eV": 7.4e-16, "kT = 5 eV": 5e-15, "kT = 10 eV": 2.9e-14}, "agreement": "Its first level, at 9.77 eV, is 3% above ωB97M-V's vertical ionisation energy. Its peak is 14% above that on Hartree–Fock's levels, and its rate at kT = 3 eV is 8% below theirs."}, "in_ωB97M-V": {"dipole_moment_D": 2.02, "mean_polarisability_Å³": 4.71}, "atoms_in_ωB97X-D3(BJ)_Å": "Al 0.000 0.000 0.000; F -0.368 0.899 1.338; F 1.587 -0.238 -0.400", "run_times": ["ωB97X-D3(BJ) relaxations of a neutral species, with its vibrations, and its single points in four functionals and with spin–orbit coupling, and its ions at that structure, its Hartree–Fock orbitals and its dipole in small fields, in PySCF (3 atoms): 86 s on 4 vCPUs (AMD EPYC).", "ωB97X-D3(BJ) single points of a neutral and its cation, with the neutral's Hartree–Fock orbitals and G0W0 levels, in PySCF (3 atoms): 23 s on 4 vCPUs (Intel Xeon)."]}